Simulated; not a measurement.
{"film": "amorphous Ga–Zn oxide (Ga:Zn = 1:5)", "defect": "one added H", "method": "Plane-wave PAW DFT in VASP 6.6.1, with the potentials In_d, Ga_d_GW, Zn, O and H, at 450 eV, in a periodic amorphous cell of about 72 metal atoms, made self-consistent at the one k-point (¼, ¼, ¼). Each run begins with a rough one in PBEsol, which in a charged cell gives a BRMIX warning, as it starts from neutral atoms. Every run is a single point at a structure that r²SCAN relaxed in our DFT code, in a cell that a learned potential had quenched. A defect's structure is a minimum from a search about one site. It needn't be the lowest there, nor its charge the stable one. The cell has one defect for about 100 O, and a uniform background cancels any charge. Its O are matched to the perfect film's by the least movement, which also names any vacant site, and a distance from the defect is from the nearest of that site and its H. r²SCAN and LAK are meta-GGAs, and HSE06 is a screened hybrid. A quadrupole coupling, as NMR sees it, is C_Q = eQV_zz/h, where V_zz is the largest principal value in size of the electric field gradient at the nucleus, with the atoms at rest and no spin. η is that tensor's asymmetry, from 0 to 1, and near 1 the sign of C_Q means little. Q is 2.85783 for ²H, −25.58 for ¹⁷O, 772 for ¹¹⁵In, 107 for ⁷¹Ga and 122 for ⁶⁷Zn, in mb (Pyykkö, Mol. Phys. 116, 1328, 2018), the last good to 8%. The cores are frozen, so their polarisation is left out. The atoms described are any H, any hydroxyl's O, the nearest metal to any H on metal and, where electrons are trapped, the nearby metal or pair of metals whose spheres gain most s electrons in r²SCAN. Beside an H, those must also match the metals that hold the electrons in our DFT code. If that leaves no O or no metal, the most changed one is added, which is that within 4 Å whose 1s level the defect moves most, up or down. In, Ga and Zn count as bonded to O within 2.65, 2.35 and 2.5 Å, and to H within 2.45, 2.2 and 2.25, and H to O within 1.3.", "film's_making": "The film is modelled by 7 cubic, periodic and stoichiometric cells of 150 atoms, with no surface and no hydrogen of their own. A learned potential cooled each from a melt, at 30 K/ps from 1,900 to 700 K, at no pressure. Most compositions were cooled more slowly, but those like this one then tend to crystallise. 1 more of this film's cells was dropped for beginning to crystallise. r²SCAN relaxed the cells to zero pressure, though a cube keeps a shear stress of about 1 GPa, and aged them: it put a vacancy (neutral, and +2) or a proton at each O, or a hydride beside each metal atom, relaxed, undid that and relaxed again, and kept any form that was over 0.04 eV lower with no O–O or metal–metal bond. A wider search can still find lower ones. A sputtered or ALD film isn't made so, and its structure may differ.", "known_errors": "Against PySCF's r²SCAN with all electrons in 11 small molecules, the gradients at In, Ga and Zn were on average 10 to 12% too small with the usual potentials, and 2 to 4% with semicore ones, which free the next s and p shells. With either they were about 4% too small at O, and 3% too large at H. In four cells of amorphous InGaZnO₄, semicore potentials raised In's by 10%, Ga's by 9% and Zn's by 4%. No value here is corrected for that. In five defects' cells with the usual potentials, a cutoff of 600 eV or four k-points moved an element's in r²SCAN by under 1% on average. No larger cell was tried, and no second code has repeated a film.", "lab_check": "Against seven measured couplings of Zn, Ga and O in crystalline oxides and hydroxides, r²SCAN's median miss was 20%, which misses our bar of 15%, LAK's 20% and HSE06's 18%. r²SCAN's were 20 to 26% too small at three Ga, 43% at the one Zn, and up to 17% too large at three O. With semicore potentials, which we tried afterwards, its median miss was 18%. We found none at In or H, or in a film.", "series": "Quadrupole couplings: added H atoms in amorphous Ga–Zn oxide (Ga:Zn = 1:5)", "cell": {"name": "cell 6, site 91", "atoms_with_no_defect": "Ga12 Zn60 O78", "side_Å": 12.24, "film's_density_g/cm³": 5.27}, "charge": "+1", "hydrogen_is": "a hydroxyl", "atoms_within_4_Å_of_the_defect_or_described_below,_by_their_numbers_in_this_cell,_xyz_in_Å": "H 150: 0.00 0.00 0.00; O 91: -0.16 -0.74 -0.64; O 109: -0.01 1.35 1.14; Zn 49: -0.70 0.03 2.38; Zn 41: -1.69 -1.85 -0.22; Zn 44: 1.34 -1.75 -1.29; Zn 65: 1.22 2.52 0.16; O 111: 1.19 -0.67 2.60; Zn 29: -1.76 2.20 0.85; O 78: -2.89 0.70 0.35; O 135: -1.91 -1.49 1.81; Zn 36: 0.48 0.58 -2.94; O 112: -1.32 1.39 -2.59; Zn 37: -2.75 0.45 -1.63; O 92: 2.65 -2.08 0.23; Ga 7: 1.79 -2.24 1.84; O 144: 2.61 1.95 -1.01; Zn 67: 1.98 1.32 2.46; O 115: 1.89 -0.77 -2.82; O 132: -2.52 -1.57 -2.10; O 148: 0.14 3.75 -0.89; Ga 6: -1.19 3.18 -2.04", "about_this_form": ["The film doesn't go back once this defect is undone, so its changes include a lasting rearrangement."], "nuclei": [{"nucleus": "²H of atom 150", "is": "a hydroxyl's H", "neighbours_(and_how_many_O_each_metal_has)": "nearest O at 0.991 and 1.77 Å; its O has Zn at 1.92 Å (4 O), Zn at 1.95 Å (4 O)", "C_Q_MHz": {"r²SCAN": 0.216, "LAK": 0.214, "HSE06": 0.216}, "η": {"r²SCAN": 0.06, "LAK": 0.06, "HSE06": 0.06}}, {"nucleus": "¹⁷O of atom 91", "is": "a hydroxyl's O", "neighbours_(and_how_many_O_each_metal_has)": "Zn at 1.92 Å (4 O), Zn at 1.95 Å (4 O); H at 0.991 Å", "from_the_defect_Å": 0.99, "in_the_perfect_film": "Zn at 1.88 Å (4 O), Zn at 1.90 Å (4 O), Ga at 1.98 Å (5 O)", "moved_from_there_Å": 1.12, "in_the_perfect_film_in_r²SCAN": {"C_Q_MHz": 3.54, "η": 0.44}, "C_Q_MHz": {"r²SCAN": -5.46, "LAK": -5.64, "HSE06": -5.56}, "η": {"r²SCAN": 0.72, "LAK": 0.64, "HSE06": 0.73}}, {"nucleus": "⁷¹Ga of atom 7", "is": "the most changed metal within 4 Å", "neighbours": "O at 1.83, 1.84, 1.85 and 1.90 Å; nearest metal Zn at 2.73 Å", "from_the_defect_Å": 3.41, "in_the_perfect_film": "O at 1.85, 1.87, 1.88, 1.98 and 2.21 Å; nearest metal Zn at 2.85 Å", "moved_from_there_Å": 0.46, "in_the_perfect_film_in_r²SCAN": {"C_Q_MHz": 15.2, "η": 0.8}, "C_Q_MHz": {"r²SCAN": 17.9, "LAK": 18.0, "HSE06": 18.6}, "η": {"r²SCAN": 0.44, "LAK": 0.44, "HSE06": 0.44}}], "other_atoms_within_4_Å": {"columns": "the atom (and its neighbours), its distance from the defect in Å, C_Q in MHz in the perfect film in r²SCAN, the same here in r²SCAN, LAK and HSE06, and η here in r²SCAN", "rows": ["O 109 (Zn4, was Zn5) 1.77 3.64 3.58 3.38 3.71 0.98", "Zn 49 (4 O) 2.48 -17.3 -14.4 -14.8 -15.0 0.91", "Zn 41 (4 O) 2.52 -19.4 27.7 28.3 27.8 0.59", "Zn 44 (4 O) 2.55 34.4 26.7 27.1 26.9 0.22", "Zn 65 (4 O) 2.80 -17.4 -11.9 -12.0 -12.4 0.84", "O 111 (GaZn3) 2.94 -2.86 -3.09 -2.98 -3.21 0.25", "Zn 29 (4 O) 2.95 34.7 32.8 33.5 33.1 0.24", "O 78 (Zn4) 2.99 -2.10 2.04 2.00 2.06 0.84", "O 135 (Zn4, was Zn5) 3.02 -2.65 -2.60 -2.48 -2.67 0.46", "Zn 36 (4 O) 3.03 29.7 27.2 27.7 27.5 0.37", "O 112 (GaZn3) 3.22 1.92 1.87 1.72 1.95 0.87", "Zn 37 (4 O) 3.23 -13.8 -14.6 -14.9 -15.1 0.42", "O 92 (GaZn3) 3.37 -3.40 -3.30 -3.15 -3.47 0.23", "O 144 (GaZn2) 3.41 4.14 4.00 3.73 4.16 0.48", "Zn 67 (5 O) 3.42 24.8 -24.0 -24.5 -24.9 0.95", "O 115 (Zn4) 3.48 2.47 2.19 2.02 2.32 0.42", "O 132 (GaZn3) 3.64 -3.34 3.35 3.16 3.48 0.94", "O 148 (GaZn3) 3.85 3.12 3.06 2.94 -3.17 0.99", "Ga 6 (4 O) 3.96 17.2 18.4 18.3 19.1 0.73"]}, "run_times": ["r²SCAN ground state, with core levels and field gradients, in VASP, 2 runs (150 to 151 atoms): 379 to 452 s each on 16 vCPUs (AMD EPYC, Intel Xeon).", "LAK ground state, with core levels and field gradients, in VASP (151 atoms): 329 s on 16 vCPUs (AMD EPYC).", "HSE06 ground state, with core levels and field gradients, in VASP (151 atoms): 2,784 s on 16 vCPUs (Intel Xeon)."]}